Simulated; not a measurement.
{"formula": "C3H6KO7P", "space_group": "P2_12_12_1", "property": "band gap", "method": {"name": "HSE06, without phonons or spin–orbit coupling, but for the values that name the coupling", "program": "dft"}, "notes": ["Coordinates of k are in the reciprocal axes of the conventional cell."], "structure": {"cell": {"a": 7.17, "b": 7.425, "c": 14.395}, "sites": [["K", "4a", 0.1004, 0.0029, 0.1837], ["H", "4a", 0.0652, 0.7125, 0.7018], ["H", "4a", 0.06, 0.5209, 0.9875], ["H", "4a", 0.1033, 0.0937, 0.3818], ["H", "4a", 0.1303, 0.7781, 0.5533], ["H", "4a", 0.1449, 0.8371, 0.9648], ["H", "4a", 0.2148, 0.4306, 0.5349], ["C", "4a", 0.0755, 0.7171, 0.8355], ["C", "4a", 0.2061, 0.7348, 0.9189], ["C", "4a", 0.2032, 0.5583, 0.9713], ["P", "4a", 0.2345, 0.2185, 0.9177], ["O", "4a", 0.0308, 0.1911, 0.8938], ["O", "4a", 0.0903, 0.1865, 0.6544], ["O", "4a", 0.1082, 0.2243, 0.395], ["O", "4a", 0.1266, 0.8753, 0.3573], ["O", "4a", 0.1581, 0.7332, 0.7542], ["O", "4a", 0.2114, 0.5733, 0.411], ["O", "4a", 0.2471, 0.831, 0.5238]], "relaxed_in": "r²SCAN+rVV10", "starting_structure": "a measured one from the Crystallography Open Database"}, "values": {"band_gap_eV": 6.71, "gap_type": "direct", "valence_top_at": "Γ", "conduction_bottom_at": "Γ", "least_direct_gap_eV": 6.71, "band_gap_with_spin_orbit_eV": 6.71}, "ground_state": {"method": "r²SCAN+rVV10", "program": "dft", "energy_above_hull_meV_per_atom": 125, "band_gap_eV": 5.32, "magnetic_order": "none"}, "notes_on_the_results": {"notes": ["The valence bands are as high at the zone-boundary point k = (0, 0.5, 0.5), to within 0.01 eV.", "Spin–orbit coupling doesn't change the gap in r²SCAN on this structure, and so is taken not to change HSE06's."], "on_the_method": {"known_error": "In our tests on 19 crystals other than halides to which it gave over 6 eV, HSE06 missed the measured gap, mostly an edge of absorption, by 0.65 eV on average, and was usually too narrow."}}, "run_times": {"this_property": ["HSE06 single point with band energies (72 atoms, 8 k-points, bands at 4 k-points): 39 s on 32 vCPUs (AMD EPYC).", "r²SCAN single point, 2 runs (72 atoms): 16 s (18 k-points) and 30 s (48 k-points) on 16 vCPUs (AMD EPYC).", "r²SCAN single point with band energies, 2 runs (72 atoms, 18 k-points): 35 s (bands at 15 k-points) and 37 s (bands at 22 k-points) on 16 vCPUs (AMD EPYC).", "r²SCAN+SOC single point with band energies (72 atoms, 18 k-points, with a search for the band edges over many further k-points): 4.5 min on 16 vCPUs (AMD EPYC).", "Together these used 2.1 vCPU-hours.", "Of these, the runs added for a study of the band edges with spin–orbit coupling (methods run: r²SCAN, r²SCAN+SOC) used 1.7 vCPU-hours.", "A calculation may also rest on runs that weren't added for it."]}}